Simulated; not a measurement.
{"formula": "NaLaCr2O8", "space_group": "I-4m2", "property": "relaxed structure and formation energy", "method": {"name": "r²SCAN", "program": "dft", "known_error": "On oxides and halides in our tests, it missed measured formation enthalpies by 0.07 eV per atom and volumes by 1% on average. Its competing phases and elements may have used any of our builds. Put on one zero, their energies agreed within 0.13 meV per atom in nine of ten, but about one magnetic run in fifty ended in another state."}, "notes": ["A learned potential took the relaxation's first steps, and DFT finished it. No distortion of lower symmetry was looked for, except any that an order of spins or orbitals brings, so the crystal may be unstable against one.", "The hull is built from a list of measured and predicted phases of these elements, in the same method. Most of those were relaxed by a learned potential and then loosely by DFT, which in a few left the potential's cell as it was.", "In our tests the cohesive energies of 22 transition metals missed by 0.4 eV per atom on average, and a compound carries its elements' errors in proportion.", "A label such as Cr1 counts that element's sites, in the structure's order.", "Our list of phases has no other structure of this formula, so none was compared.", "In a chromate or an alkali metal's vanadate, the gap in r²SCAN can be too wide, as four were by 15 to 23% in our tests."], "structure": {"cell": {"a": 7.375, "c": 6.416}, "sites": [["Na", "2a", 0, 0, 0], ["La", "2c", 0, 0.5, 0.25], ["Cr", "2b", 0, 0, 0.5], ["Cr", "2d", 0, 0.5, 0.75], ["O", "8i", 0.1785, 0, 0.6519], ["O", "8i", 0.3253, 0, 0.0914]], "relaxed_in": "r²SCAN", "before_relaxation": {"source": "a calculated one from the Alexandria database", "space_group": "I-4m2", "cell": {"a": 7.473, "c": 6.465}, "sites": [["Na", "2a", 0, 0, 0], ["La", "2c", 0, 0.5, 0.25], ["Cr", "2b", 0, 0, 0.5], ["Cr", "2d", 0, 0.5, 0.75], ["O", "8i", 0.1797, 0, 0.6524], ["O", "8i", 0.3258, 0, 0.0889]]}}, "values": {"formation_energy_eV_per_atom": -2.409, "energy_above_hull_meV_per_atom": 0, "cohesive_energy_eV_per_atom": 5.3, "band_gap_eV": 2.62, "gap_is_direct": true, "least_direct_gap_eV": 2.62, "density_g_per_cm3": 3.75, "volume_Å3_per_atom": 14.54, "magnetic_order": "none", "dimensions_of_bonding": 3, "is_polar": false, "nearest_neighbours_Å": {"Cr–O": 1.64, "La–O": 2.45, "Na–O": 2.47}, "neighbours": {"Na": "8 O (4 at 2.47 and 4 at 2.59 Å) [distorted NaO₈ triangular dodecahedron]", "La": "8 O (4 at 2.45 and 4 at 2.54 Å) [distorted LaO₈ triangular dodecahedron]", "Cr1": "4 O at 1.64 Å [CrO₄ tetrahedron]", "Cr2": "4 O at 1.64 Å [CrO₄ tetrahedron, angles 103 to 113°]", "O1": "1 Cr at 1.64 Å, 1 La at 2.45 Å and 1 Na at 2.59 Å", "O2": "1 Cr at 1.64 Å, 1 Na at 2.47 Å and 1 La at 2.54 Å"}, "shortest_distances_of_other_pairs_Å": {"Na–Cr": 3.21, "La–Cr": 3.21}, "lowest_mixture_of_other_formulas": [{"formula": "La2Cr3O12", "space_group": "Fddd", "share_of_atoms": 0.708, "formation_energy_eV_per_atom": -2.494, "structure_is_by_analogy": true}, {"formula": "Na2CrO4", "space_group": "Cmcm", "share_of_atoms": 0.292, "formation_energy_eV_per_atom": -2.063, "structure_is_from": "the Materials Project"}], "energy_above_that_mixture_meV_per_atom": -40}, "notes_on_the_results": {"notes": ["Through its 8 O, Na shares edges with 4 La and 2 Cr, and corners with 4 Cr. Through its 8 O, La shares edges with 4 Na and 2 Cr, and corners with 4 Cr. Through its 4 O, Cr1 shares edges with 2 Na, and corners with 4 La. Through its 4 O, Cr2 shares edges with 2 La, and corners with 4 Na.", "The formation energy is relative to bcc Na, double hcp La, antiferromagnetic bcc Cr and O₂ molecules.", "The relaxed crystal is itself among the listed phases, one from Alexandria.", "No moments survive from a start with parallel spins.", "The band gap is direct, at Γ."]}, "run_times": {"relaxation_and_ground_state": ["The learned potential PET-OMat, first guess at the structure, which DFT may not use (12 atoms): 9 s on 4 vCPUs (Intel Xeon).", "r²SCAN single point, 2 runs (12 atoms): 5 s (45 k-points, spin-polarised) and 6 s (6×6×6 k-mesh) on 4 vCPUs (AMD EPYC).", "r²SCAN relaxation (12 atoms, 45 k-points, 6 steps): 6 s on 4 vCPUs (AMD EPYC).", "r²SCAN single point with band energies, 2 runs (12 atoms, 45 k-points): 3 s (bands at 3 k-points) and 7 s (bands at 60 k-points) on 4 vCPUs (AMD EPYC).", "Together these used 2.4 vCPU-minutes."]}}